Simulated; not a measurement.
{"formula": "MnTiF6", "space_group": "Fm-3m", "property": "phonon spectrum", "method": {"name": "harmonic phonons by finite displacements in r²SCAN+U", "program": "Our DFT code for the forces and phonopy 4.13 for the interpolation, with our own scripts for the force constants and sums", "known_error": "In our tests of r²SCAN, 11 of 136 crystals with a measured structure had an imaginary mode, and in 7 crystals whose lowest mode was at 20i to 73i cm⁻¹, VASP's lay within 9 cm⁻¹ of it."}, "notes": ["The force constants are from frozen waves at 4 distinct wavevectors, on a superlattice that is at least 11 Å across.", "Its magnetic state has less symmetry than its space group, as has any distortion that comes with it, which can split modes, and where it makes two kinds of one named point, the softer is listed.", "The LO–TO splitting is from Born charges and ε∞ found by perturbation theory in our DFT code with PBEsol+U, on the crystal as relaxed in PBEsol+U, with a U of 3.9 eV on Mn, so the longitudinal modes and the highest frequency are less sure than the rest.", "The optical frequencies at Γ are without the shift of the longitudinal modes.", "The zone's boundary is listed only where a wave doubles the cell.", "The dispersion's lines are in the reciprocal axes of the conventional cell, and run from Γ up to the wave that doubles the primitive cell. A point with * is interpolated, which is least sure for the lowest branches, and can make a real mode imaginary. At ζ = 0 the longitudinal modes have their shift for that direction. The moments make some equivalent directions unlike. Each line is only one of those, and its indices don't say which.", "A negative frequency is an imaginary one.", "The remaining notes are on the crystal's structure and ground state.", "In our tests on five chlorides and bromides, the gap in r²SCAN with a U was up to 1.5 eV too narrow. We have tested no fluoride, whose gap may be several eV too narrow.", "r²SCAN+U can choose the wrong magnetic order, or give one to a crystal that really has none."], "caution": "Some of these results are doubtful; see the notes after them.", "structure": {"cell": {"a": 7.951}, "sites": [["Mn", "4a", 0, 0, 0], ["Ti", "4b", 0.5, 0.5, 0.5], ["F", "24e", 0.2643, 0, 0]], "relaxed_in": "r²SCAN+U (U = 1.7 eV on Mn and 1.4 eV on Ti)", "starting_structure": "a calculated one from the Alexandria database"}, "values": {"has_imaginary_modes": true, "most_imaginary_frequency_cm-1": -34, "most_imaginary_at": "Γ", "highest_frequency_cm-1": 706, "optical_frequencies_at_gamma_cm-1": [-34, -34, -34, 140, 140, 140, 180, 180, 180, 268, 268, 268, 330, 330, 330, 469, 469, 548, 548, 548, 650], "highest_longitudinal_frequency_at_gamma_cm-1": 703, "frequencies_at_zone_boundary_cm-1": {"X": [-34, 54, 54, 89, 107, 107, 145, 153, 153, 177, 177, 184, 240, 240, 271, 335, 335, 348, 469, 557, 557, 577, 580, 633], "L": [60, 71, 71, 99, 99, 124, 155, 164, 164, 204, 204, 220, 253, 253, 277, 290, 290, 321, 497, 497, 522, 522, 646, 706]}, "dispersion_cm-1": {"(ζ, 0, 0)": {"ζ = 0": [-34, -34, -34, 0, 0, 0, 140, 140, 140, 180, 180, 245, 268, 268, 268, 330, 330, 330, 469, 469, 548, 548, 650, 703], "ζ = 1/4*": [-34, 15, 15, 28, 28, 76, 141, 142, 142, 181, 181, 245, 264, 264, 268, 313, 332, 332, 469, 478, 550, 550, 649, 696], "ζ = 1/2*": [-34, 46, 46, 65, 65, 131, 143, 146, 146, 181, 182, 219, 254, 254, 269, 305, 335, 335, 470, 499, 553, 553, 644, 673], "ζ = 3/4*": [-34, 53, 53, 95, 95, 127, 145, 151, 151, 179, 179, 183, 244, 244, 271, 332, 335, 335, 470, 532, 556, 556, 627, 640], "ζ = 1": [-34, 54, 54, 89, 107, 107, 145, 153, 153, 177, 177, 184, 240, 240, 271, 335, 335, 348, 469, 557, 557, 577, 580, 633]}, "(ζ, ζ, 0)": {"ζ = 0": [-34, -34, -34, 0, 0, 0, 140, 140, 140, 180, 180, 245, 268, 268, 268, 330, 330, 330, 469, 469, 548, 548, 650, 703], "ζ = 1/4*": [-3, 24, 37, 39, 69, 88, 137, 143, 148, 182, 189, 240, 264, 264, 266, 310, 319, 334, 474, 481, 536, 552, 648, 700], "ζ = 1/2*": [58, 66, 66, 74, 101, 137, 138, 150, 162, 184, 203, 218, 254, 256, 262, 287, 312, 340, 485, 496, 521, 560, 643, 682], "ζ = 3/4*": [37, 83, 85, 91, 100, 108, 150, 150, 157, 183, 184, 194, 244, 246, 263, 315, 328, 346, 479, 512, 544, 571, 631, 640], "ζ = 1": [-34, 54, 54, 89, 107, 107, 145, 153, 153, 177, 177, 184, 240, 240, 271, 335, 335, 348, 469, 557, 557, 577, 580, 633]}, "(ζ, ζ, ζ)": {"ζ = 0": [-34, -34, -34, 0, 0, 0, 140, 140, 140, 180, 180, 245, 268, 268, 268, 330, 330, 330, 469, 469, 548, 548, 650, 703], "ζ = 1/8*": [-25, -20, -20, 39, 39, 52, 138, 142, 143, 183, 183, 243, 266, 266, 268, 325, 325, 329, 472, 472, 545, 546, 649, 704], "ζ = 1/4*": [30, 41, 41, 73, 73, 100, 133, 149, 149, 190, 190, 237, 260, 260, 270, 312, 312, 326, 481, 481, 538, 538, 648, 705], "ζ = 3/8*": [52, 63, 63, 93, 93, 127, 138, 158, 158, 200, 200, 227, 255, 255, 275, 298, 298, 323, 491, 491, 528, 528, 647, 706], "ζ = 1/2": [60, 71, 71, 99, 99, 124, 155, 164, 164, 204, 204, 220, 253, 253, 277, 290, 290, 321, 497, 497, 522, 522, 646, 706]}}, "density_of_states": {"bin_width_cm-1": 40, "percent_of_modes": [2, 10, 9, 14, 10, 4, 13, 5, 7, 0, 0, 2, 6, 8, 1, 2, 4, 2], "percent_imaginary": 1.0}, "mean_frequency_cm-1": null, "zero_point_energy_meV_per_atom": null, "vibrational_entropy_J_per_K_mol_atoms": null, "isochoric_heat_capacity_J_per_K_mol_atoms": null}, "ground_state": {"method": "r²SCAN+U", "program": "our DFT code", "energy_above_hull_meV_per_atom": 5, "magnetic_order": "antiferromagnetic"}, "notes_on_the_results": {"notes": ["There are imaginary modes at 2 of the 4 wavevectors that were calculated. The lowest calculated mode is 34i cm⁻¹ at Γ. It has 100% of its kinetic energy on F. F moves furthest. So the crystal would distort at 0 K, unless zero-point motion prevents it. Heat can make such a structure stable, which harmonic phonons can't show.", "The sums over the modes don't count as values, since they need every mode to be real. With every imaginary mode, which is 1.0% of all, taken as a real one of the same size, the sums over the zone give a mean frequency of 276 cm⁻¹, a zero-point energy of 51.3 meV per atom, and at 298 K an entropy of 27.0 and a heat capacity of 20.8 J/(K·mol of atoms). The lowest gap in the spectrum runs from 164 to 177 cm⁻¹.", "The forces are those of its calculated antiferromagnetic order at 0 K.", "The remaining notes are on the crystal's structure and ground state.", "The crystal lies 5 meV per atom above another structure of this formula, one from our own calculations in space group R-3."]}, "run_times": {"this_property": ["Our DFT code, r²SCAN+U single point (16 atoms, 64 k-points, spin-polarised): 20 s on 4 vCPUs (AMD EPYC).", "Our DFT code, r²SCAN+U single point, 27 runs (spin-polarised): from 16 s (16 atoms, 64 k-points) to 38 s (32 atoms, 32 k-points) on 16 vCPUs (AMD EPYC), summing to 12 min.", "Our DFT code, PBEsol+U single point, 2 runs (16 atoms, spin-polarised): 9 s (32 k-points) and 26 s (196 k-points) on 4 vCPUs (AMD EPYC).", "Our DFT code, PBEsol+U relaxation (16 atoms, 32 k-points, spin-polarised, 5 steps): 19 s on 4 vCPUs (AMD EPYC).", "Our DFT code, PBEsol+U single point with band energies, 2 runs (16 atoms, 196 k-points, spin-polarised): 10 s (bands at 31 k-points) and 11 s (bands at 47 k-points) on 16 vCPUs (AMD EPYC).", "Our DFT code, PBEsol+U DFPT permittivity and Born charges with their ground state (16 atoms, 32 k-points, spin-polarised): 32 s on 16 vCPUs (AMD EPYC).", "phonopy, phonon spectrum and thermal properties from given force constants (8 atoms): 3 s on 4 vCPUs (AMD EPYC).", "phonopy, phonon density of states from given force constants (8 atoms): 2 s on 4 vCPUs (AMD EPYC).", "phonopy, phonon dispersion from given force constants (8 atoms): 2 s on 4 vCPUs (AMD EPYC).", "Together these used 3.5 vCPU-hours."]}}